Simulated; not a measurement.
{"conductor": "Ir (fcc)", "boundary": "Σ7 (321)[-111] symmetric tilt boundary", "disorientation_deg": 38.2, "guest": "Sn", "series": ["The resistance that guests add to the Σ7 (321)[-111] symmetric tilt boundary of Ir (fcc)", "The resistance that Sn adds to conductors' grain boundaries"], "method": "Landauer transmission at zero bias between two semi-infinite perfect crystals, from plane-wave PAW DFT in our DFT code, in r²SCAN, PBEsol, LAK (the meta-GGA of Lebeda, Aschebrock and Kümmel) and PBEsol+SOC (with spin–orbit coupling), all on one structure. The junction's potential comes from a slab of 94 atoms, with about 15 Å or more of each crystal, k-points that span 38 Å or more, a Gaussian smearing of 0.1 eV and no search for lower electronic states. Each crystal's potential comes from a bulk run of its own. The plane waves fade out smoothly around 570 eV in r²SCAN, 330 eV in PBEsol, 570 eV in LAK and 330 eV in PBEsol+SOC. The conductance per area, G, is averaged over the electrons' energies at 300 K, with the atoms at rest, and is summed over 513 inequivalent k-points in r²SCAN, which the program refined. With G₁ and G₂ the perfect crystals' ballistic conductances, the specific resistance is 1/G − (1/G₁ + 1/G₂)/2, a formula that takes the arriving electrons' directions to be randomised. 1 fΩ m² is 10⁻¹⁵ Ω m². Those sizes and methods are of the cell with 3.62 guests per nm². The clean boundary has the same cutoffs, in its own repeat.", "structure_found_by": "The clean boundary is flat, ordered and at 0 K. 1,725 trials on interatomic potentials, ranked by the learned potential PET-MAD, proposed its forms. r²SCAN relaxed the best in a periodic bicrystal, whose boundaries are about 13 Å apart, and this is the lowest that ended soundly, or the simplest that ties with it. It was then set between two perfect crystals at r²SCAN's lattice, which were held at the offset of that bicrystal's grains, and r²SCAN relaxed the 19 Å between them again, in a slab with about 7 Å or more of each. At 1.21 guests per nm², a learned potential proposed the guest's sites, r²SCAN relaxed 7 of them, and the lowest sound one was taken. Each denser cell starts from that site in a smaller repeat, with no new search, so it needn't be the lowest form at its coverage, and whether it would form wasn't calculated. Every cell was relaxed as a bicrystal with guests at one of its two boundaries, whose grains could part and slide, and then between perfect crystals as the clean one was. The guests are an ordered array, and not a random one. The dilute guest had no moment over 0.1 μB, so no cell has spin.", "tests": "On 15 ordered grain boundaries in 11 conductors, 25 Å of each crystal in the slab changed the resistance by at most 0.5%. Relaxing a region about 10 Å thicker around each of those boundaries changed its resistance by at most 2%. As a second code, SIESTA with TBtrans repeated 200 of our smaller ordered boundaries in PBEsol, on the same structures and by the same formula. Of those, 95 had a guest, and 183 were drawn at random. It gave no result on 2 more. Our DFT code's whole resistance differed from SIESTA's by a median 1.3%, and by at most 20%. In seven null tests, in which the guest was the host's own atom in a shaken supercell, the resistance came within 1.5% of the clean boundary's, and our margin for a real change is twice that. Without the refined run, what the guests add in the main method moved by a median 0.2% of the clean boundary's resistance, and by at most 3%, in 51 cells of 19 cases. A null test at copper's coherent twin was then 3.6% off, so without that run the margin is 7% at a boundary that reflects under a tenth.", "lab_check": "We found no usable measurement of what a known amount of an impurity adds to a boundary's resistance. On elemental metals' clean boundaries this method missed its lab check, as in earlier studies, since real polycrystals resisted up to several times as much.", "the_dilute_site": {"about": "In r²SCAN, PBEsol and RPBE, on r²SCAN's structures, scaled to each method's lattice, at a fixed length and at 0 K. A negative energy favours the boundary over the guest's lowest site in the bulk. In 20 tests, twice the area moved such an energy by about 0.04 eV on average (3 to 6% of the mean size), and by 0.2 eV at most. The lab check above isn't of these energies.", "sort": "in place of Ir", "distance_from_the_boundary's_plane_A": 0.73, "segregation_energy_eV": {"r²SCAN": -0.79, "PBEsol": -0.87, "RPBE": -0.8}}, "by_coverage": [{"guests_per_nm2": 1.21, "guests'_spacing_along_their_rows_and_between_those_A": [8.6, 9.6], "doubts": ["Some of these results are doubtful; see the notes after them."], "results": {"r²SCAN": {"specific_resistance_fOhm_m2": 0.758, "conductance_per_fOhm_m2": 0.7951, "perfect_crystal's_ballistic_conductance_per_fOhm_m2": 2.0, "percent_of_channels_reflected": 60.3, "program's_estimate_of_the_k_sum's_error_in_the_conductance_percent": 0.9}, "PBEsol": {"specific_resistance_fOhm_m2": 0.728, "conductance_per_fOhm_m2": 0.8178, "perfect_crystal's_ballistic_conductance_per_fOhm_m2": 2.02, "percent_of_channels_reflected": 59.5, "program's_estimate_of_the_k_sum's_error_in_the_conductance_percent": 0.9}, "LAK": {"specific_resistance_fOhm_m2": 0.813, "conductance_per_fOhm_m2": 0.7571, "perfect_crystal's_ballistic_conductance_per_fOhm_m2": 1.97, "percent_of_channels_reflected": 61.6, "program's_estimate_of_the_k_sum's_error_in_the_conductance_percent": 0.9}, "PBEsol+SOC": {"specific_resistance_fOhm_m2": 0.757, "conductance_per_fOhm_m2": 0.7813, "perfect_crystal's_ballistic_conductance_per_fOhm_m2": 1.91, "percent_of_channels_reflected": 59.2, "program's_estimate_of_the_k_sum's_error_in_the_conductance_percent": 0.9}}, "clean_boundary's_specific_resistance_fOhm_m2": {"r²SCAN": 0.755, "PBEsol": 0.724, "LAK": 0.816, "PBEsol+SOC": 0.743}, "added_resistance_fOhm_m2": {"r²SCAN": 0.003, "PBEsol": 0.004, "LAK": -0.003, "PBEsol+SOC": 0.014}, "added_as_percent_of_the_clean": {"r²SCAN": 0, "PBEsol": 1, "LAK": 0, "PBEsol+SOC": 2}, "agreement": "The change is within our margin of 3% in every method.", "in_r²SCAN": {"guest's_neighbours_within_1.25_times_its_shortest_bonds_A": {"Ir": [2.57, 2.59, 2.66, 2.71, 2.77, 2.77, 2.9, 3.02, 3.09, 3.14, 3.15]}, "widening_over_the_clean_boundary_A": 0.06, "grains'_slide_from_the_start_A": 0.03, "largest_change_in_a_distance_under_3.5_A_from_the_start_A": 0.03, "guest's_Bader_charge_e": 1.14}, "notes_on_the_results": {"doubts": ["In r²SCAN and PBEsol and LAK and PBEsol+SOC this cell or the clean one lacks the second, refined self-consistent run, so their difference is less sure."]}}, {"guests_per_nm2": 3.62, "guests'_spacing_along_their_rows_and_between_those_A": [4.7, 5.9], "doubts": ["Some of these results are doubtful; see the notes after them."], "results": {"r²SCAN": {"specific_resistance_fOhm_m2": 0.906, "conductance_per_fOhm_m2": 0.7121, "perfect_crystal's_ballistic_conductance_per_fOhm_m2": 2.0, "percent_of_channels_reflected": 64.5, "program's_estimate_of_the_k_sum's_error_in_the_conductance_percent": 0.9}, "PBEsol": {"specific_resistance_fOhm_m2": 0.869, "conductance_per_fOhm_m2": 0.7326, "perfect_crystal's_ballistic_conductance_per_fOhm_m2": 2.02, "percent_of_channels_reflected": 63.7, "program's_estimate_of_the_k_sum's_error_in_the_conductance_percent": 0.9}, "LAK": {"specific_resistance_fOhm_m2": 0.973, "conductance_per_fOhm_m2": 0.676, "perfect_crystal's_ballistic_conductance_per_fOhm_m2": 1.98, "percent_of_channels_reflected": 65.8, "program's_estimate_of_the_k_sum's_error_in_the_conductance_percent": 0.8}, "PBEsol+SOC": {"specific_resistance_fOhm_m2": 0.901, "conductance_per_fOhm_m2": 0.7018, "perfect_crystal's_ballistic_conductance_per_fOhm_m2": 1.91, "percent_of_channels_reflected": 63.3, "program's_estimate_of_the_k_sum's_error_in_the_conductance_percent": 0.9}}, "clean_boundary's_specific_resistance_fOhm_m2": {"r²SCAN": 0.755, "PBEsol": 0.724, "LAK": 0.816, "PBEsol+SOC": 0.743}, "added_resistance_fOhm_m2": {"r²SCAN": 0.15, "PBEsol": 0.145, "LAK": 0.156, "PBEsol+SOC": 0.158}, "added_as_percent_of_the_clean": {"r²SCAN": 20, "PBEsol": 20, "LAK": 19, "PBEsol+SOC": 21}, "agreement": "All 4 methods with a value have it raise the resistance, by 19% to 21%.", "in_r²SCAN": {"guest's_neighbours_within_1.25_times_its_shortest_bonds_A": {"Ir": [2.55, 2.55, 2.59, 2.76, 2.77, 2.84, 2.89, 3.02, 3.07, 3.11]}, "widening_over_the_clean_boundary_A": 0.17, "grains'_slide_from_the_start_A": 0.14, "largest_change_in_a_distance_under_3.5_A_from_the_start_A": 0.19, "guest's_Bader_charge_e": 1.12}, "notes_on_the_results": {"doubts": ["In r²SCAN and PBEsol and LAK and PBEsol+SOC this cell or the clean one lacks the second, refined self-consistent run, so their difference is less sure."]}}], "the_boundary": {"about": "In r²SCAN, for the clean boundary in the periodic bicrystal. A bond joins atoms within 3.28 Å. An atom is disturbed if its neighbours lie, as a root mean square, over a tenth of the shortest bond from their places in either grain.", "lattice_constants_A": [3.845, 3.845, 3.845], "energy_J_m2": 1.521, "excess_volume_A3_per_A2": 0.28, "repeat's_area_A2": 27.7, "the_boundary's_plane_is": "a glide plane", "disturbed_atoms_per_nm2": 36.2, "net_bonds_missing_per_nm2": 28.9, "shortest_distances_A": {"bicrystal": {"Ir–Ir": 2.52}, "bulk": {"Ir–Ir": 2.72}}}, "structure_at_3.62_guests_per_nm2": {"guest's_place_among_the_atoms_between_counted_from_0": 16, "repeat_in_the_plane_A": [[4.4398, 4.1531, 0.0], [-2.2199, 4.1531, 0.0]], "lower_crystal": {"fills_the_heights_below_A": 3.221, "vectors_A": [[-2.2199, 4.1531, 0.0], [-4.4398, -4.1531, 0.0], [0.0, -2.6698, 0.5138]], "atoms_A": [["Ir", -0.552, 2.826, 6.56]]}, "atoms_between_A": [["Ir", 1.668, 2.24, 3.475], ["Ir", -0.563, 3.716, 4.001], ["Ir", -0.558, 1.052, 4.501], ["Ir", 1.66, 6.686, 5.015], ["Ir", 1.663, 4.02, 5.544], ["Ir", -0.559, 5.501, 6.036], ["Ir", -0.55, 2.836, 6.565], ["Ir", 3.885, 4.322, 7.075], ["Ir", 1.66, 5.788, 7.565], ["Ir", 1.683, 3.116, 8.106], ["Ir", -0.587, 4.603, 8.636], ["Ir", -0.534, 1.953, 9.139], ["Ir", 1.69, 7.547, 9.641], ["Ir", 1.62, 4.903, 10.08], ["Ir", 1.705, 2.24, 10.683], ["Ir", -0.476, 3.761, 11.243], ["Sn", 3.687, 4.933, 11.918], ["Ir", 1.679, 6.559, 12.15], ["Ir", 0.626, 2.477, 13.235], ["Ir", 0.476, 5.001, 13.741], ["Ir", 2.772, 3.558, 14.285], ["Ir", 2.764, 6.25, 14.692], ["Ir", 0.528, 0.627, 15.223], ["Ir", 0.522, 3.278, 15.749], ["Ir", 0.531, 5.942, 16.292], ["Ir", 2.757, 4.477, 16.778], ["Ir", 2.752, 7.139, 17.292], ["Ir", 0.522, 1.505, 17.817], ["Ir", 0.525, 4.179, 18.327], ["Ir", 2.747, 2.695, 18.83], ["Ir", 2.743, 5.363, 19.358], ["Ir", -1.697, 3.875, 19.861], ["Ir", 0.525, 2.391, 20.37], ["Ir", 0.526, 5.066, 20.895], ["Ir", 2.741, 3.583, 21.405], ["Ir", 2.748, 6.257, 21.925]], "upper_crystal": {"fills_the_heights_above_A": 22.177, "vectors_A": [[2.2199, -4.1531, 0.0], [4.4398, 4.1531, 0.0], [0.0, 2.6698, 0.5138]], "atoms_A": [["Ir", 2.747, 5.359, 19.351]]}}, "run_times": ["r²SCAN relaxation between two leads, in our DFT code (64 atoms): 19 s on one H200.", "r²SCAN relaxation of a bicrystal and its third vector, in our DFT code, 2 runs (144 atoms): 160 to 344 s each on 32 vCPUs (AMD EPYC, AMD EPYC 9755).", "r²SCAN relaxation between two leads, in our DFT code, 2 runs (64 to 192 atoms): 165 to 956 s each on 32 vCPUs (AMD EPYC 9755, Intel Xeon).", "r²SCAN transmission in our DFT code, in which at least one calculation stopped for want of memory: 639 s on 32 vCPUs (AMD EPYC).", "r²SCAN transmission in our DFT code (282 atoms): 474 s on one H100.", "PBEsol transmission in our DFT code, 3 runs (94 to 282 atoms): 1,118 to 5,495 s each on 32 vCPUs (AMD EPYC, AMD EPYC 9755, Intel Xeon).", "LAK transmission in our DFT code, in which at least one calculation stopped for want of memory: 730 s on 32 vCPUs (AMD EPYC).", "LAK transmission in our DFT code (282 atoms): 502 s on one H100.", "PBEsol+SOC transmission in our DFT code, 3 runs (94 to 282 atoms): 226 to 2,777 s each on one H100.", "r²SCAN transmission in our DFT code, 2 runs (94 atoms): 1,528 to 2,046 s each on 32 vCPUs (AMD EPYC 9755, Intel Xeon).", "LAK transmission in our DFT code, 2 runs (94 atoms): 661 to 1,230 s each on 32 vCPUs (AMD EPYC, Intel Xeon).", "r²SCAN relaxation of a bicrystal and its third vector, in our DFT code, 2 runs (48 atoms): 71 to 149 s each on 16 vCPUs (Intel Xeon, Intel Xeon 6975P-C)."]}